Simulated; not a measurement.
{"formula": "BaAgF6", "space_group": "R-3m", "property": "relaxed structure and formation energy", "method": {"name": "r²SCAN", "program": "dft", "known_error": "On oxides and halides in our tests, it missed measured formation enthalpies by 0.07 eV per atom and volumes by 1% on average. Its competing phases and elements may have used any of our builds. Put on one zero, their energies agreed within 0.13 meV per atom in nine of ten, but about one magnetic run in fifty ended in another state."}, "notes": ["A learned potential took the relaxation's first steps, and DFT finished it. No distortion of lower symmetry was looked for, except any that an order of spins or orbitals brings, so the crystal may be unstable against one.", "The hull is built from a list of measured and predicted phases of these elements, in the same method. Most of those were relaxed by a learned potential and then loosely by DFT, which in a few left the potential's cell as it was.", "In our tests the cohesive energies of 22 transition metals missed by 0.4 eV per atom on average, and a compound carries its elements' errors in proportion.", "The states at the Fermi level are averaged over about 0.1 eV.", "The formation energy is relative to fcc Ag, bcc Ba and F₂ molecules.", "Without a U, r²SCAN can turn an insulating oxide or halide with moments into a metal.", "r²SCAN can give a metal moments that are too large, or that the real one lacks, and can choose the wrong order."], "caution": "Some of these results are doubtful; see the notes after them.", "values": {"formation_energy_eV_per_atom": -2.165, "energy_above_hull_meV_per_atom": 88, "cohesive_energy_eV_per_atom": 3.44, "band_gap_eV": 0.0, "states_at_fermi_level_per_eV_per_atom": 0.37, "unenhanced_sommerfeld_coefficient_mJ_per_K2_per_mol_of_atoms": 0.86, "density_g_per_cm3": 4.88, "volume_Å3_per_atom": 15.28, "magnetic_order": "ferromagnetic", "kind_of_order_is_decided_in_this_method": false, "net_moment_μB_per_formula_unit": 1.0, "dimensions_of_bonding": 3, "is_polar": false, "nearest_neighbours_Å": {"Ag–F": 1.97, "Ba–F": 2.95}, "neighbours": {"Ag": "6 F at 1.97 Å [AgF₆ octahedron, angles 86 to 94°]", "Ba": "12 F at 2.95 Å", "F": "1 Ag at 1.97 Å and 2 Ba at 2.95 Å"}, "shortest_distances_of_other_pairs_Å": {"Ag–Ba": 3.97}, "lowest_mixture_of_other_formulas": [{"formula": "BaAg2F8", "space_group": "I-4", "share_of_atoms": 0.688, "formation_energy_eV_per_atom": -2.065, "structure_is_by_analogy": true}, {"formula": "BaF2", "space_group": "Fm-3m", "share_of_atoms": 0.188, "formation_energy_eV_per_atom": -4.183, "structure_is_from": "the Materials Project"}, {"formula": "F2", "space_group": "C2/c", "share_of_atoms": 0.125, "formation_energy_eV_per_atom": -0.048, "structure_is_from": "the Materials Project"}], "energy_above_that_mixture_meV_per_atom": 45}, "structure": {"cell": {"a": 5.261, "c": 15.301}, "sites": [["Ag", "3a", 0, 0, 0], ["Ba", "3b", 0, 0, 0.5], ["F", "18h", 0.1634, 0.8366, 0.7459]], "relaxed_in": "r²SCAN", "before_relaxation": {"source": "a calculated one from the Alexandria database", "space_group": "R-3m", "cell": {"a": 5.35, "c": 15.72}, "sites": [["Ag", "3a", 0, 0, 0], ["Ba", "3b", 0, 0, 0.5], ["F", "18h", 0.1637, 0.8363, 0.7465]]}}, "notes_on_the_results": {"notes": ["Through its 6 F, Ag shares edges with 6 Ba. Through its 12 F, Ba shares edges with 6 Ag and 6 Ba.", "The crystal lies 88 meV per atom above another structure of this formula, one from our own calculations in space group C2/m. That structure has a formation energy of −2.253 eV per atom and 14.9 Å³ per atom, and is listed with 8 atoms in its primitive cell. On its own mesh of k-points, that structure's gap is 0.6 eV in r²SCAN (a full calculation may find another magnetic order, and a gap that differs by about 1 eV).", "The magnetic order is undecided, since the lowest states are too close to rank with confidence.", "The Ag ions lie on a symmetry axis and, by a rough count from the net moment, may have their d level partly filled. Uniform strains that split it led to no clearly lower state, but no run started from a Jahn–Teller distortion that alternates from ion to ion. So r²SCAN could have missed a gap that needs such a distortion, or an order of the orbitals or charges."]}, "run_times": {"relaxation_and_ground_state": ["The learned potential PET-MAD, first guess at the structure, which DFT may not use (8 atoms): 13 s on 4 vCPUs (AMD EPYC).", "r²SCAN single point, 9 runs: from 7 s (8 atoms, 108 k-points, spin-polarised) to 20 s (16 atoms, 98 k-points, spin-polarised, light settings) on 4 vCPUs (Intel Xeon), summing to 1.9 min.", "r²SCAN single point, 5 runs (spin-polarised): from 10 s (16 atoms, 100 k-points, light settings) to 32 s (32 atoms, 64 k-points, light settings) on 16 vCPUs (Intel Xeon), summing to 80 s.", "r²SCAN relaxation (8 atoms, 7×7×7 k-mesh, spin-polarised, 5 steps): 5 s on 16 vCPUs (AMD EPYC).", "r²SCAN single point with band energies, 2 runs (8 atoms, 800 k-points, spin-polarised): 7 s (bands at 32 k-points) and 21 s (bands at 209 k-points) on 16 vCPUs.", "Together these used 39 vCPU-minutes."]}}